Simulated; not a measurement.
{"formula": "CeAcPa2O8", "space_group": "I-4m2", "property": "magnetic ground state among collinear orders", "method": {"name": "r²SCAN", "program": "dft", "known_error": "On compounds of Ce, Yb and the actinides in our tests, it told rightly whether a magnet has a net moment or is an antiferromagnet in 29 of 41, and gave moments to 30 of 43 that have no magnetic order."}, "notes": ["The moments are spins alone, and a site's is that within a sphere whose radius is about 0.4 of its atom's shortest bond.", "A label such as Pa1 counts that element's sites, in the structure's order.", "The values with spin–orbit coupling rest on a further run, with no atom moved and the spins started along c. All the others leave it out. A small change in Ce's spin doesn't show that the coupling matters little.", "Few compounds of Pa have been made, so a missing competing phase is likelier than usual.", "r²SCAN leaves the 4f electron of trivalent Ce at the Fermi level, which can make an insulator a metal. A partly filled 4f shell has several states in r²SCAN, and a calculation can end in one that is up to 0.1 eV per atom above the lowest.", "Beside the open 4f shell of trivalent Ce, Eu or Yb, the gap in r²SCAN usually opens at the 4f levels, and was 4 to 8 times too narrow in our tests on five oxides.", "The moment on Ce is the spin alone, without the orbital moment, which opposes the spin and is usually larger."], "caution": "Some of these results are doubtful; see the notes after them.", "values": {"magnetic_order": "ferromagnetic", "kind_of_order_is_decided_in_this_method": true, "net_moment_μB_per_formula_unit": 1.0, "magnetisation_T": 0.068, "site_moments_μB": {"Ce": 0.82, "Pa1": 0.07, "Pa2": 0.04}, "with_spin_orbit": {"sizes_of_spin_moments_μB": {"Ce": 0.79}, "net_spin_moment_μB_per_formula_unit": 0.94}, "without_it_on_the_same_k_points": {"sizes_of_spin_moments_μB": {"Ce": 0.82}, "net_spin_moment_μB_per_formula_unit": 1.0}, "list_of_orders_from_another_structure_or_filling": [{"order": "parallel spins", "energy_meV_per_magnetic_atom": 0}, {"order": "spins opposed in all of the Ce–Ce pairs at 5.59 Å and none at 6.74 Å", "energy_meV_per_magnetic_atom": 1.2}, {"order": "spins opposed in none of the Ce–Ce pairs at 5.59 Å and all at 6.74 Å", "energy_meV_per_magnetic_atom": 1.3}, {"order": "spins opposed in all of the Ce–Ce pairs at 5.59 Å and all at 6.74 Å", "energy_meV_per_magnetic_atom": 1.5}]}, "structure": {"cell": {"a": 5.593, "c": 10.941}, "sites": [["Ce", "2a", 0, 0, 0], ["Ac", "2c", 0, 0.5, 0.25], ["Pa", "2b", 0, 0, 0.5], ["Pa", "2d", 0, 0.5, 0.75], ["O", "16j", 0.225, 0.2553, 0.6228]], "relaxed_in": "r²SCAN", "starting_structure": "a calculated one from the Alexandria database"}, "ground_state": {"method": "r²SCAN", "program": "dft", "energy_above_hull_meV_per_atom": 48}, "notes_on_the_results": {"notes": ["By their coarse meshes of k-points, the list's energies can be several meV off.", "The runs in the list of orders had another structure, spin state or filling of the orbitals than the ground state, so their energies don't measure the coupling of its spins.", "This is the lowest state found from 11 collinear starts. The list's distances and energies, per Ce, are from rougher runs with fewer k-points, on one structure close to the final one. With the two compared states relaxed and with the full k-points, the best other state (spins opposed in all of the pairs at 5.59 Å and all at 6.74 Å) lies 1.3 meV per Ce higher.", "Parallel spins gain 47 meV per Ce on leaving the crystal's symmetry, under which the electrons share a degenerate level's orbitals equally. That comes from filling some of those orbitals rather than others, together with the distortion, and mostly from the filling if the atoms hardly move.", "Spin–orbit coupling, which the search of orders leaves out, splits an f shell's levels by itself, so the real crystal may gain nothing by distorting.", "A distortion to a lower symmetry strains the crystal by up to 0.5% and shifts atoms by up to 0.04 Å, which is averaged out in the structure that is given. Before that averaging, Ce has 8 O (4 at 2.44 and 4 at 2.48 Å)."]}}